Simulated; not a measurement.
{"formula": "MnPd6Ag5", "space_group": "Cmmm", "property": "relaxed structure and formation energy", "method": {"name": "r²SCAN", "program": "dft", "known_error": "On magnetic metals in our tests, it missed measured formation enthalpies by 0.08 eV per atom and volumes by 2% on average. Its competing phases and elements may have used any of our builds. Put on one zero, their energies agreed within 0.13 meV per atom in nine of ten, but about one magnetic run in fifty ended in another state."}, "notes": ["A learned potential took the relaxation's first steps, and DFT finished it. No distortion of lower symmetry was looked for, except any that an order of spins or orbitals brings, so the crystal may be unstable against one.", "The hull is built from a list of measured and predicted phases of these elements, in the same method. Most of those were relaxed by a learned potential and then loosely by DFT, which in a few left the potential's cell as it was.", "In our tests the cohesive energies of 22 transition metals missed by 0.4 eV per atom on average, and a compound carries its elements' errors in proportion.", "The states at the Fermi level are averaged over about 0.1 eV.", "A label such as Pd1 counts that element's sites, in the structure's order.", "The formation energy is relative to antiferromagnetic δ-Mn (lower in r²SCAN than its usual form), fcc Pd (ferromagnetic in r²SCAN, unlike the real metal; the moments lower that metal by about 10 meV per Pd atom) and fcc Ag.", "Our list of phases has no other structure of this formula, so none was compared.", "r²SCAN can give a metal moments that are too large, or that the real one lacks, and can choose the wrong order."], "structure": {"cell": {"a": 4.043, "b": 12.112, "c": 7.756}, "sites": [["Mn", "2a", 0, 0, 0], ["Pd", "4l", 0, 0.5, 0.2406], ["Pd", "8n", 0, 0.1643, 0.2461], ["Ag", "2d", 0, 0, 0.5], ["Ag", "4i", 0, 0.3324, 0], ["Ag", "4j", 0, 0.334, 0.5]], "relaxed_in": "r²SCAN", "before_relaxation": {"source": "a calculated one from the Alexandria database", "space_group": "Cmmm", "cell": {"a": 4.092, "b": 12.216, "c": 7.808}, "sites": [["Mn", "2a", 0, 0, 0], ["Pd", "4l", 0, 0.5, 0.2394], ["Pd", "8n", 0, 0.1636, 0.2452], ["Ag", "2d", 0, 0, 0.5], ["Ag", "4i", 0, 0.3327, 0], ["Ag", "4j", 0, 0.3337, 0.5]]}}, "values": {"formation_energy_eV_per_atom": -0.147, "energy_above_hull_meV_per_atom": 25, "cohesive_energy_eV_per_atom": 3.66, "band_gap_eV": 0.0, "states_at_fermi_level_per_eV_per_atom": 0.34, "unenhanced_sommerfeld_coefficient_mJ_per_K2_per_mol_of_atoms": 0.81, "density_g_per_cm3": 10.78, "volume_Å3_per_atom": 15.83, "magnetic_order": "antiferromagnetic", "kind_of_order_is_decided_in_this_method": true, "net_moment_μB_per_formula_unit": 0.0, "dimensions_of_bonding": 3, "is_polar": false, "nearest_neighbours_Å": {"Mn–Pd": 2.75, "Pd–Ag": 2.76}, "neighbours": {"Mn": "8 Pd (4 at 2.75 and 4 at 2.76 Å) and 4 Ag at 2.86 Å [cuboctahedron]", "Pd1": "2 Mn at 2.75 Å, 6 Ag (2 at 2.76, 2 at 2.84 and 2 at 2.85 Å) and 4 Pd at 2.84 Å [cuboctahedron]", "Pd2": "1 Mn at 2.76 Å, 7 Ag at 2.78 to 2.85 Å and 4 Pd (2 at 2.84 and 2 at 2.90 Å) [cuboctahedron]", "Ag1": "8 Pd (4 at 2.80 and 4 at 2.85 Å) and 4 Ag at 2.85 Å [cuboctahedron]", "Ag2": "8 Pd (2 at 2.76, 4 at 2.78 and 2 at 2.79 Å), 2 Ag at 2.84 Å and 2 Mn at 2.86 Å [cuboctahedron]", "Ag3": "8 Pd (4 at 2.82, 2 at 2.84 and 2 at 2.85 Å) and 4 Ag (2 at 2.85 and 2 at 2.87 Å) [cuboctahedron]"}, "lowest_mixture_of_other_formulas": [{"formula": "Pd4Ag5", "space_group": "C2/m", "share_of_atoms": 0.429, "formation_energy_eV_per_atom": -0.076, "structure_is_from": "Alexandria"}, {"formula": "MnPd3", "space_group": "I4/mmm", "share_of_atoms": 0.333, "formation_energy_eV_per_atom": -0.364, "structure_is_from": "the Materials Project"}, {"formula": "PdAg3", "space_group": "P4/mmm", "share_of_atoms": 0.238, "formation_energy_eV_per_atom": -0.075, "structure_is_by_analogy": true}], "energy_above_that_mixture_meV_per_atom": 25}, "run_times": {"relaxation_and_ground_state": ["The learned potential PET-OMat, first guess at the structure, which DFT may not use (12 atoms): 14 s on 4 vCPUs (AMD EPYC).", "r²SCAN single point (12 atoms, 48 k-points, spin-polarised): 25 s on 4 vCPUs (Intel Xeon).", "r²SCAN single point, 13 runs (spin-polarised): from 7 s (12 atoms, 288 k-points, light settings) to 95 s (48 atoms, 72 k-points, light settings) on 16 vCPUs, summing to 7.8 min.", "r²SCAN relaxation, 2 runs (12 atoms, spin-polarised): 30 s (216 k-points, 6 steps) and 65 s (576 k-points, 4 steps) on 16 vCPUs.", "r²SCAN single point with band energies (24 atoms, 288 k-points, bands at 130 k-points, spin-polarised): 2.0 min on 16 vCPUs (Intel Xeon).", "Together these used 3.1 vCPU-hours."]}}